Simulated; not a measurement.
{"formula": "MnNi14Cu", "space_group": "P4/mmm", "property": "electric field gradients and quadrupole couplings", "method": {"name": "r²SCAN", "program": "our DFT code", "known_error": "In our tests on 74 crystals, none a known magnet or with a U, 83 quadrupole couplings lay typically 10% from the measured ones, but small ones can be far off, and in four salts with nearly degenerate d orbitals Fe's Mössbauer splittings were mostly 1.6 to 3 times too large."}, "notes": ["The gradients are for atoms at rest. Vzz is the tensor's principal value of largest size. A coupling is the size of eQVzz/h, for the isotope's tabulated quadrupole moment Q (Stone, IAEA, INDC(NDS)-0833, 2021). A site's number counts its element's sites in the structure's order.", "The gradients are those of the magnetic state, whose order, uneven filling of the orbitals or slight distortion can give a site a gradient or an asymmetry that the structure's symmetry forbids. Where it makes a site's atoms differ, the largest is given. An NQR line leaves out the hyperfine field of that order, which would split it.", "The remaining notes are on the crystal's structure and ground state.", "r²SCAN can give a metal moments that are too large, or that the real one lacks, and can choose the wrong order."], "caution": "Some of these results are doubtful; see the notes after them.", "values": {"sites": {"Mn": {"Vzz_1e21_V_per_m2": -0.29, "asymmetry": 0.0, "isotope": "55Mn", "quadrupole_coupling_size_MHz": 2.3, "highest_NQR_line_MHz": 0.689}, "Ni1": {"Vzz_1e21_V_per_m2": 0.77, "asymmetry": 0.0, "isotope": "61Ni", "quadrupole_coupling_size_MHz": 3.02, "highest_NQR_line_MHz": 1.51}, "Ni2": {"Vzz_1e21_V_per_m2": 0.54, "asymmetry": 0.0, "isotope": "61Ni", "quadrupole_coupling_size_MHz": 2.12, "highest_NQR_line_MHz": 1.06}, "Ni3": {"Vzz_1e21_V_per_m2": -0.25, "asymmetry": 0.12, "isotope": "61Ni", "quadrupole_coupling_size_MHz": 0.988, "highest_NQR_line_MHz": 0.495}, "Ni4": {"Vzz_1e21_V_per_m2": -3.47, "asymmetry": 0.43, "isotope": "61Ni", "quadrupole_coupling_size_MHz": 13.6, "highest_NQR_line_MHz": 6.99}, "Ni5": {"Vzz_1e21_V_per_m2": 1.3, "asymmetry": 0.57, "isotope": "61Ni", "quadrupole_coupling_size_MHz": 5.1, "highest_NQR_line_MHz": 2.69}, "Cu": {"Vzz_1e21_V_per_m2": 0.52, "asymmetry": 0.0, "Vzz_axis": "along c", "isotope": "63Cu", "quadrupole_coupling_size_MHz": 2.77, "highest_NQR_line_MHz": 1.38}}}, "structure": {"cell": {"a": 4.954, "c": 6.995}, "sites": [["Mn", "1a", 0, 0, 0], ["Ni", "1b", 0, 0, 0.5], ["Ni", "1d", 0.5, 0.5, 0.5], ["Ni", "2e", 0, 0.5, 0.5], ["Ni", "2f", 0, 0.5, 0], ["Ni", "8r", 0.251, 0.251, 0.2545], ["Cu", "1c", 0.5, 0.5, 0]], "relaxed_in": "r²SCAN", "starting_structure": "a calculated one from the Alexandria database"}, "ground_state": {"method": "r²SCAN", "program": "our DFT code", "energy_above_hull_meV_per_atom": 24, "magnetic_order": "ferromagnetic"}, "notes_on_the_results": {"notes": ["By Löwdin's projections, Cu's d orbitals hold 9.74 electrons, and dxy + dx²−y² − (dxz + dyz)/2 − dz² is +0.01, with z along the axis of Vzz. These counts move charge from anions to cations, so they compare only between sites with like neighbours, and to about 0.03 electron. A positive imbalance makes Vzz more positive, but uneven p orbitals, which aren't counted, often outweigh it.", "The gradient at Ni1, Ni2, Ni3, Ni4 and Ni5 is less sure than the known error says. In our repeats of gradients over 0.3 × 10²¹ V/m² that passed our other checks, our DFT code's and VASP's sizes differed by over a quarter at 17 of 48 sites of Ni and 12 of 44 of Ir, against 4% of all others.", "At Mn, Ni1, Ni2, Ni3, Ni4 and Ni5, a coarser mesh of k-points may change the gradient by up to a quarter, or by 0.04 × 10²¹ V/m² where it is small."]}, "run_times": {"this_property": ["Our DFT code, r²SCAN single point with electric field gradients, 2 runs (16 atoms, spin-polarised): 2.1 min (1,134 k-points) and 3.5 min (490 k-points) on 16 vCPUs (Intel Xeon).", "Our DFT code, r²SCAN single point (16 atoms, 1,200 k-points, spin-polarised): 3.2 min on 16 vCPUs (Intel Xeon).", "Together these used 2.4 vCPU-hours."]}}